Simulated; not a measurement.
{"formula": "Y3Bi2As", "space_group": "I4/mmm", "property": "band gap", "method": {"name": "HSE06, without phonons or spin–orbit coupling, but for the values that name the coupling", "program": "dft", "known_error": "In our tests HSE06 closed several narrow gaps, of up to 0.3 eV, and an optical one of 0.75 eV. A zero can also be false where the real crystal has a lower symmetry."}, "structure": {"cell": {"a": 4.345, "c": 18.38}, "sites": [["Y", "2a", 0, 0, 0], ["Y", "4e", 0, 0, 0.3434], ["Bi", "4e", 0, 0, 0.1689], ["As", "2b", 0, 0, 0.5]], "relaxed_in": "r²SCAN+rVV10", "starting_structure": "a calculated one from the Alexandria database"}, "values": {"band_gap_eV": 0.0, "band_gap_with_spin_orbit_eV": 0.0}, "ground_state": {"method": "r²SCAN+rVV10", "program": "dft", "energy_above_hull_meV_per_atom": 51, "band_gap_eV": 0.0, "band_gap_with_spin_orbit_eV": 0.0, "magnetic_order": "none"}, "notes_on_the_results": {"notes": ["When HSE06 is made self-consistent with spin–orbit coupling, there is still no gap."]}, "run_times": {"this_property": ["HSE06 single point with band energies (6 atoms, 72 k-points, bands at 3 k-points): 16 s on 16 vCPUs (AMD EPYC).", "r²SCAN+SOC single point with band energies (6 atoms, 243 k-points, with a search for the band edges over many further k-points): 13 s on 16 vCPUs (AMD EPYC).", "HSE06+SOC single point with band energies (6 atoms, 72 k-points, bands at 1 k-point): 76 s on 16 vCPUs (AMD EPYC).", "r²SCAN single point, 2 runs (6 atoms): 5 s (64 k-points) and 8 s (512 k-points) on 4 vCPUs (AMD EPYC).", "r²SCAN single point with band energies (6 atoms, 243 k-points, bands at 127 k-points): 11 s on 4 vCPUs (AMD EPYC).", "Together these used 30 vCPU-minutes."]}}